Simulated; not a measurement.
{"formula": "HoPdGa", "space_group": "Pnma", "property": "surface energy and work function", "of": {"face": "(0 0 1)", "termination": "Ho, with Pd at 0.80 Å beneath it as cut"}, "method": {"name": "r²SCAN on a slab", "program": "our DFT code", "known_error": "In our r²SCAN tests, work functions were 0.2 eV too low on average and up to 0.7 (37 faces of 16 crystals), and five elements' mean surface energies within 21% of measurement; compounds' are untested."}, "notes": ["The surface stress is rough: in our test on one face of a metal, it went from 0.8 to 1.9 N/m with the mesh and the thickness.", "The cut breaks 19.7 Ho–Ga (3.06 to 3.09 Å), 19.7 Ho–Pd (3.04 to 3.38 Å), 6.6 Ho–Ho (3.52 Å) and 6.6 Pd–Ga (2.58 Å) bonds per nm², for the two new faces together.", "The slab is bare and stoichiometric. A learned potential (PET-OMat) chose its cut and starting positions, from which r²SCAN relaxed it. A reconstruction may have been missed, and no other thickness was tried.", "The remaining notes are on the crystal's structure and ground state.", "Ho is calculated as trivalent, with its 4f electrons held in the core, so their moment and levels are left out. Its PAW file is pslibrary's, regenerated with an added f projector that was set by agreement with VASP."], "caution": "The crystal's structure or ground state is in some doubt; see the notes after the results.", "values": {"surface_energy_J_per_m2": 1.58, "work_function_eV": 3.26, "tensile_surface_stress_averaged_over_directions_N_per_m": 1.8, "outer_atoms_move_out_from_slab_middle_A": {"Ho": -0.26}}, "structure": {"cell": {"a": 6.884, "b": 4.431, "c": 7.552}, "sites": [["Ho", "4c", 0.0162, 0.25, 0.2004], ["Pd", "4c", 0.2829, 0.25, 0.9056], ["Ga", "4c", 0.179, 0.25, 0.5773]], "relaxed_in": "r²SCAN", "starting_structure": "a calculated one from the Materials Project", "slab": {"atoms": 24, "thickness_A": 15.1, "surface_cell": {"a": 4.43, "b": 6.88, "gamma": 90.0}}}, "ground_state": {"method": "r²SCAN", "program": "our DFT code", "energy_above_hull_meV_per_atom": 0, "magnetic_order_without_4f_moments": "none"}, "notes_on_the_results": {"notes": ["Another cut of this face gives 1.6 J/m².", "The remaining notes are on the crystal's structure and ground state.", "Learned potentials relaxed some other structures of this formula and put them higher, and DFT didn't calculate them, so one may still be lower."]}, "run_times": {"this_property": ["The learned potential PET-OMat, first guess at the structure, which DFT may not use (12 atoms): 9 s on 4 vCPUs (AMD EPYC).", "The learned potential PET-OMat, screening and relaxations of candidate slabs, 3 runs (at most 112 atoms): from 59 s (1 face) to 5.8 min (13 faces) on 16 vCPUs (AMD EPYC), summing to 7.8 min.", "Our DFT code, r²SCAN relaxation in a fixed cell, 6 runs (cell with vacuum): from 46 s (24 atoms, 45 k-points, 5 steps) to 6.9 min (48 atoms, 27 k-points, 6 steps) on 16 vCPUs (Intel Xeon), summing to 13 min.", "Our DFT code, r²SCAN single point, 10 runs: from 22 s (12 atoms, 936 k-points) to 6.2 min (48 atoms, 52 k-points, cell with vacuum) on 16 vCPUs, summing to 15 min.", "Together these used 9.5 vCPU-hours.", "These runs were for 6 cuts of its faces together."]}}